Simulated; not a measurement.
{"formula": "SrCrO4", "space_group": "P2_1/c", "property": "the gap in a hybrid whose exact exchange follows the crystal's screening at every distance", "method": {"name": "a range-separated dielectric-dependent hybrid, starting from the crystal as relaxed in r²SCAN", "program": "dft", "run_in": "DD-RSH-CAM with spin–orbit coupling", "in_general": "DD-RSH-CAM (Chen et al., 2018, Phys. Rev. Materials 2, 073803) has full exact exchange at short range, and at long range a share 1/ε∞, by r²SCAN. Elements beyond Ni bring spin–orbit coupling, except beside some lanthanides. Zero-point motion is omitted. On 37 semiconductors without O or Cu, at measured cells, its mean error was 0.16 eV, and plain HSE06's 0.22. Many oxides' gaps are 0.5 to 1 eV too wide. The DFT code gives the permittivity, the screening and the levels. Our own scripts fit the range, and find the band edges, taking levels between the k-mesh's points from a like hybrid of shorter range.", "caveats": ["Where a band edge is made of d levels whose shell isn't full, DD-RSH-CAM's gap can be far too wide: by 1 to 3 eV in the monoxides from MnO to NiO (Liu et al., 2020, J. Phys.: Condens. Matter 32, 015502). In our tests it is 0.7 eV too wide in TiO₂, whose shell is empty, and in LiCoO₂, whose cobalt has no moment, it is 6.5 eV where HSE06 gives 4.2."]}, "notes": ["The DFT code calculated the crystal as relaxed in r²SCAN, with no atom moved, and made its orbitals self-consistent in the dielectric-dependent hybrid DD-RSH-CAM. Here its share of exact exchange falls from 100% at short range to 29.5% at long range, and the rest is PBE's. The share is half way down when two electrons are 0.35 Å apart.", "Where a band edge is made of d levels whose shell isn't full, DD-RSH-CAM's gap can be far too wide: by 1 to 3 eV in the monoxides from MnO to NiO (Liu et al., 2020, J. Phys.: Condens. Matter 32, 015502). In our tests it is 0.7 eV too wide in TiO₂, whose shell is empty, and in LiCoO₂, whose cobalt has no moment, it is 6.5 eV where HSE06 gives 4.2."], "structure": {"cell": {"a": 6.734, "b": 7.392, "c": 8.595, "beta": 126.57}, "sites": [["Sr", "4e", 0.1709, 0.1578, 0.2731], ["Cr", "4e", 0.3119, 0.6652, 0.1971], ["O", "4e", 0.1199, 0.6618, 0.6197], ["O", "4e", 0.2003, 0.5046, 0.2568], ["O", "4e", 0.33, 0.6019, 0.0238], ["O", "4e", 0.4071, 0.2202, 0.1217]], "relaxed_in": "r²SCAN", "starting_structure": "a measured one from the Crystallography Open Database"}, "values": {"band_gap_by_DD-RSH-CAM_in_eV": 6.21, "excess_of_the_least_direct_gap_over_the_band_gap_by_DD-RSH-CAM_in_eV": 0.03, "electronic_permittivity_by_r²SCAN": 3.38, "inverse_range_of_the_screening_in_Å⁻¹": 1.38}, "notes_on_the_results": {"notes": ["The share at long range is the inverse of the electronic permittivity, which by perturbation theory in r²SCAN is 3.38, the mean of the principal values 3.28, 3.32 and 3.56.", "The inverse range, μ = 1.38 Å⁻¹, is fitted to the screening, as calculated at 1426 wavevectors in the random-phase approximation on r²SCAN's bands.", "Band gap in DD-RSH-CAM, with spin–orbit coupling: 6.21 eV, indirect, from the zone-boundary point k = (0.5, 0, 0) to a point near k = (0.25, 0.19, 0.17). At their nearest, the two edges' k-points lie 0.28 Å⁻¹ apart. The least direct gap is 6.25 eV, at a point near k = (0.5, 0.09, 0). Without the coupling the band gap is the same. The change that the coupling makes was found on a coarser k-mesh. Here k is in the reciprocal axes of the conventional cell."]}, "run_times": {"this_calculation": ["r²SCAN DFPT permittivity and Born charges with their ground state (24 atoms, 36 k-points, further k-points of its own for the field's response): 33 s on 16 vCPUs (Intel Xeon).", "RPA@r²SCAN dielectric matrix at one q-point with its ground state (24 atoms, 2 k-points, 1,433 empty bands, 150 eV screening cutoff): 35 s on 16 vCPUs (AMD EPYC).", "DD-RSH-CAM single point, 2 runs (24 atoms): 41 s (12 k-points) and 91 s (20 k-points) on 16 vCPUs (AMD EPYC).", "DD-RSH-CAM's screened stand-in single point with band energies, 2 runs (24 atoms, bands at 10 k-points): 1.9 min (12 k-points) and 3.7 min (20 k-points) on 16 vCPUs (AMD EPYC).", "r²SCAN+SOC single point with band energies (24 atoms, 3×3×3 k-mesh, with a search for the band edges over many further k-points): 23 s on 16 vCPUs (AMD EPYC).", "DD-RSH-CAM+SOC single point (24 atoms, 12 k-points): 11 min on 16 vCPUs (Intel Xeon).", "DD-RSH-CAM's screened stand-in+SOC single point with band energies (24 atoms, 12 k-points, bands at 4 k-points): 11 min on 32 vCPUs (Intel Xeon).", "Together these used 11 vCPU-hours."]}}